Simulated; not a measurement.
{"formula": "LaFeSi2", "space_group": "R-3m", "property": "magnetic ground state among collinear orders", "method": {"name": "r²SCAN", "program": "dft", "known_error": "On metals of V to Ni other than oxides and halides in our tests, it told rightly whether a magnet has a net moment or is an antiferromagnet in 82 of 96, made strong magnets' net moments 14% too large on average, and gave moments to 13 of 22 that have no magnetic order. Its competing phases and elements may have used any of our builds. Put on one zero, their energies agreed within 0.13 meV per atom in nine of ten, but about one magnetic run in fifty ended in another state."}, "notes": ["The moments are spins alone, and a site's is that within a sphere whose radius is about 0.4 of its atom's shortest bond.", "r²SCAN puts the magnetic metals Cr, Fe and Co too low in energy beside many of their compounds, so one that has been made can seem unstable, most of all where that element is among its competing phases.", "Plain r²SCAN's moments in the antiferromagnetic metals that we tested were about right where the measured ones are large, but 1 to 2 μB too high where those are about 2 μB or less. Plain r²SCAN also gives moments, small or large, to many metals that have no magnetic order."], "caution": "Some of these results are doubtful; see the notes after them.", "structure": {"cell": {"a": 3.989, "c": 16.242}, "sites": [["La", "3a", 0, 0, 0], ["Fe", "3b", 0, 0, 0.5], ["Si", "6c", 0, 0, 0.204]], "relaxed_in": "r²SCAN", "starting_structure": "a calculated one from the Alexandria database"}, "values": {"magnetic_order": "antiferromagnetic", "kind_of_order_is_decided_in_this_method": true, "net_moment_μB_per_formula_unit": 0.0, "site_moments_μB": {"Fe": [1.87, -1.87]}, "list_of_orders": [{"order": "the ground state's order (spins opposed in 2/3 of the Fe–Fe pairs at 4.00 Å, 2/3 at 5.90 Å and 2/3 at 6.92 Å)", "energy_meV_per_magnetic_atom": -49}, {"order": "spins opposed in 2/3 of the Fe–Fe pairs at 4.00 Å, 1/3 at 5.90 Å and 1/3 at 6.92 Å", "energy_meV_per_magnetic_atom": -42}, {"order": "spins opposed in 2/3 of the Fe–Fe pairs at 4.00 Å, 1/3 at 5.90 Å and 2/3 at 6.92 Å", "energy_meV_per_magnetic_atom": -21}, {"order": "parallel spins", "energy_meV_per_magnetic_atom": 0}]}, "ground_state": {"method": "r²SCAN", "program": "dft", "energy_above_hull_meV_per_atom": 43}, "notes_on_the_results": {"notes": ["By their coarse meshes of k-points, the list's energies can be several meV off.", "Another structure of this formula, one from the Materials Project in space group Cmcm, lies 39 meV per atom below the crystal.", "Spins are opposed in 2/3 of the Fe–Fe pairs at 3.99 Å. The spins form alternating (012) layers, 3.2 Å apart.", "This is the lowest state found from ten collinear starts. The list's distances and energies, per Fe, are from rougher runs with fewer k-points, on the structure relaxed from parallel spins. With the two compared states relaxed and with the full k-points, this state lies 58 meV per Fe below parallel spins. The list leaves out further states, from +26 up.", "By our own fit to the orders' energies, the Fe–Fe pairs at 4.00 Å favour opposed spins, yet this order has 1/3 of them parallel. So a non-collinear order, which this search leaves out, is likely to be lower.", "In its magnetic order, a distortion strains the crystal by up to 1.7%, which is averaged out in the structure that is given."]}}